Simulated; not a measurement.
{"formula": "Ag2CdSiTe3S", "space_group": "Cm", "property": "refractive index and optical absorption", "method": {"name": "r²SCAN+rVV10 by independent particles, moved to HSE06's gap, without excitons, local fields, phonons or spin–orbit coupling", "program": "dft", "known_error": "In our tests on 54 crystals with direct gaps over 1.2 eV, it missed the refractive index measured below the gap by 3% on average, while Abbe numbers were about a quarter too high, and absorption near the edge was often only half the measured."}, "notes": ["If p, d or f levels of Te form a band edge, spin–orbit coupling mixes them, which can shrink the spread between polarisations.", "The onsets share the error of HSE06's gap. In our tests on 80 compounds of Cu or Ag, HSE06 missed the measured gap by 0.35 eV on average, and was usually too narrow.", "The remaining notes are on the crystal's structure and ground state.", "r²SCAN+rVV10 puts Cu's and Ag's filled d levels too high, so such a compound's gap is typically 0.6 to 1.1 eV too narrow, and can close."], "caution": "Some of these results are doubtful; see the notes after them.", "structure": {"cell": {"a": 8.512, "b": 8.705, "c": 7.389, "beta": 124}, "sites": [["Ag", "4b", 0, 0.221, 0], ["Cd", "2a", 0.5042, 0, 0.465], ["Si", "2a", 0.0198, 0, 0.4628], ["Te", "2a", 0.6597, 0, 0.2077], ["Te", "4b", 0.1175, 0.2275, 0.7153], ["S", "2a", 0.1288, 0, 0.2621]], "relaxed_in": "r²SCAN+rVV10", "starting_structure": "a calculated one from the Open Quantum Materials Database"}, "values": {"refractive_index_at_long_wavelengths": 2.84, "electronic_permittivity": 8.05, "refractive_index_at_589_nm": 3.22, "refractive_index_at_589_nm_by_polarisation": {"along a": 3.08, "along b": 3.25, "perpendicular to the ab plane": 3.33}, "birefringence_at_long_wavelengths": 0.136, "birefringence_at_589_nm": 0.249, "abbe_number": null, "onset_of_direct_absorption_at_1_per_μm_eV": 1.45, "onset_above_band_gap_eV": 0.26, "onset_of_direct_absorption_at_10_per_μm_eV": 2.47, "direct_absorption_at_589_nm_per_μm": 6.4, "efficiency_of_an_ideal_solar_cell_0.5_μm_thick_by_direct_absorption_percent": 26.1}, "ground_state": {"method": "r²SCAN+rVV10", "program": "dft", "energy_above_hull_meV_per_atom": 63, "magnetic_order": "none"}, "notes_on_the_results": {"notes": ["Every transition is moved up by 0.46 eV, which makes the least direct gap 1.27 eV, as in HSE06. The band gap in HSE06 is 1.19 eV, and without phonons nothing is absorbed between the two.", "The transition across r²SCAN+rVV10's least direct gap, at Γ, is allowed: its Kane energy 2|p|²/m is 1.68 eV, as a mean over polarisations.", "Some polarisation reaches 1 per μm at 1.30 eV, and at 1.75 eV all of them do, a spread of 0.46 eV. The first polarisation lies nearly perpendicular to the bc plane and the last at 3° from c, 82° apart.", "Up to 8 eV, the mean ε₂, smoothed, has a peak of 11 at 4.8 eV.", "Light of 589 nm lies above the direct gap, so the index there is the real part of a complex one, which we haven't tested and which can change fast with the wavelength. The mean index rises by 0.1282 from 656 to 486 nm, for an Abbe number of 17.3, which doesn't count, since the crystal absorbs at or near those wavelengths.", "Sunlight (AM1.5G) offers 40.2 mA/cm² above the band gap of 1.19 eV, of which a film 500 nm thick on a mirror, with no reflection at its front, absorbs 31.7 by direct transitions. With only the radiative loss of a perfect absorber with that gap, a film's efficiency would be 26.1%.", "Spin–orbit coupling, which is left out, narrows the least direct gap by 0.11 eV, and may move the onsets by as much."]}, "run_times": {"this_property": ["HSE06 single point with band energies (8 atoms, 75 k-points, bands at 3 k-points): 26 s on 16 vCPUs (AMD EPYC).", "HSE06 single point (8 atoms, 75 k-points): 58 s on 16 vCPUs (AMD EPYC).", "r²SCAN+rVV10 single point with independent-particle optics, 2 runs (8 atoms, 128 k-points): 42 s (1 k-point for the optics, 13 empty bands) and 11 min (41 empty bands) on 4 vCPUs (AMD EPYC).", "Together these used 68 vCPU-minutes."]}}